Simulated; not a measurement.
{"formula": "ScNbCo2", "space_group": "P4/mmm", "property": "electric field gradients and quadrupole couplings", "method": {"name": "r²SCAN", "program": "dft", "known_error": "In our tests on 74 crystals, none a known magnet or with a U, 83 quadrupole couplings lay typically 10% from the measured ones, but small ones can be far off, and in four salts with nearly degenerate d orbitals Fe's Mössbauer splittings were mostly 1.6 to 3 times too large."}, "notes": ["The gradients are for atoms at rest. Vzz is the tensor's principal value of largest size. A coupling is the size of eQVzz/h, for the isotope's tabulated quadrupole moment Q (Stone, IAEA, INDC(NDS)-0833, 2021).", "The gradients are those of the magnetic state, whose order, uneven filling of the orbitals or slight distortion can give a site a gradient or an asymmetry that the structure's symmetry forbids. Where it makes a site's atoms differ, the largest is given. An NQR line leaves out the hyperfine field of that order, which would split it.", "The remaining notes are on the crystal's structure and ground state.", "r²SCAN can give a metal moments that are too large, or that the real one lacks, and can choose the wrong order."], "caution": "Some of these results are doubtful; see the notes after them.", "structure": {"cell": {"a": 3.091, "c": 6.342}, "sites": [["Sc", "1a", 0, 0, 0], ["Nb", "1b", 0, 0, 0.5], ["Co", "2h", 0.5, 0.5, 0.2684]], "relaxed_in": "r²SCAN", "starting_structure": "a calculated one from the Alexandria database"}, "values": {"sites": {"Sc": {"Vzz_1e21_V_per_m2": -1.77, "asymmetry": 0.0, "isotope": "45Sc", "quadrupole_coupling_size_MHz": 9.41, "highest_NQR_line_MHz": 2.02}, "Nb": {"Vzz_1e21_V_per_m2": 3.75, "asymmetry": 0.0, "Vzz_axis": "along c", "isotope": "93Nb", "quadrupole_coupling_size_MHz": 29.0, "highest_NQR_line_MHz": 4.84}, "Co": {"Vzz_1e21_V_per_m2": 0.49, "asymmetry": 0.0, "isotope": "59Co", "quadrupole_coupling_size_MHz": 4.96, "highest_NQR_line_MHz": 1.06}}}, "ground_state": {"method": "r²SCAN", "program": "dft", "energy_above_hull_meV_per_atom": 0, "magnetic_order": "ferromagnetic"}, "notes_on_the_results": {"notes": ["By Löwdin's projections, Nb's d orbitals hold 4.49 electrons, and dxy + dx²−y² − (dxz + dyz)/2 − dz² is +0.07, with z along the axis of Vzz. These counts move charge from anions to cations, so they compare only between sites with like neighbours, and to about 0.03 electron. A positive imbalance makes Vzz more positive, but uneven p orbitals, which aren't counted, often outweigh it.", "At Sc and Co, a coarser mesh of k-points may change the gradient by up to a quarter, or by 0.04 × 10²¹ V/m² where it is small."]}, "run_times": {"this_property": ["r²SCAN single point with electric field gradients, 2 runs (4 atoms, spin-polarised): 38 s (6,084 k-points) and 68 s (16,224 k-points) on 16 vCPUs.", "r²SCAN single point (4 atoms, 3,468 k-points, spin-polarised): 2.4 min on 4 vCPUs (Intel Xeon).", "Together these used 38 vCPU-minutes."]}}